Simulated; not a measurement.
{"formula": "Y4CAsSe2", "space_group": "P2/m", "property": "electric field gradients and quadrupole couplings", "method": {"name": "r²SCAN", "program": "dft", "known_error": "In our tests on 74 crystals, 83 quadrupole couplings of various elements lay typically 10% from the measured ones, and within 25% four times in five, though small ones can be far off."}, "notes": ["The gradients are for atoms at rest. Vzz is the tensor's principal value of largest size. A coupling is the size of eQVzz/h, for the isotope's tabulated quadrupole moment Q (Stone, IAEA, INDC(NDS)-0833, 2021). A site's number counts its element's sites in the structure's order."], "caution": "Some of these results are doubtful; see the notes after them.", "values": {"sites": {"Y1": {"Vzz_1e21_V_per_m2": -1.07, "asymmetry": 0.93}, "Y2": {"Vzz_1e21_V_per_m2": -0.94, "asymmetry": 0.88}, "C": {"Vzz_1e21_V_per_m2": -0.24, "asymmetry": 0.4}, "As": {"Vzz_1e21_V_per_m2": 1.59, "asymmetry": 0.15, "Vzz_axis": "at 45° to its shortest bond (to Y)", "isotope": "75As", "quadrupole_coupling_size_MHz": 11.9, "highest_NQR_line_MHz": 5.99}, "Se1": {"Vzz_1e21_V_per_m2": -2.61, "asymmetry": 0.59}, "Se2": {"Vzz_1e21_V_per_m2": -3.11, "asymmetry": 0.6}}}, "structure": {"cell": {"a": 6.895, "b": 3.927, "c": 6.984, "beta": 108.87}, "sites": [["Y", "2m", 0.2331, 0, 0.7786], ["Y", "2n", 0.2184, 0.5, 0.2132], ["C", "1a", 0, 0, 0], ["As", "1e", 0.5, 0.5, 0], ["Se", "1f", 0, 0.5, 0.5], ["Se", "1g", 0.5, 0, 0.5]], "relaxed_in": "r²SCAN", "starting_structure": "a calculated one from the Alexandria database"}, "ground_state": {"method": "r²SCAN", "program": "dft", "energy_above_hull_meV_per_atom": 37, "magnetic_order": "none"}, "notes_on_the_results": {"notes": ["By Löwdin's projections, As's p orbital along the axis of Vzz holds 1.34 electrons, and the two across it 1.36 each on average. These counts move charge from anions to cations, so they compare only between sites with like neighbours, and to about 0.03 electron. In our tests an imbalance of under 0.2 electron followed the gradient poorly.", "At Y1, Y2, C, Se1 and Se2, a coarser mesh of k-points may change the gradient by up to a quarter, or by 0.04 × 10²¹ V/m² where it is small.", "Where the asymmetry is near 1, Vzz's sign and axis say little."]}, "run_times": {"this_property": ["r²SCAN single point with electric field gradients, 2 runs (8 atoms): 16 s (1,008 k-points) and 37 s (2,200 k-points) on 16 vCPUs (AMD EPYC).", "r²SCAN single point (8 atoms, 490 k-points): 13 s on 16 vCPUs (AMD EPYC).", "Together these used 18 vCPU-minutes."]}}